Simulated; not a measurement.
{"formula": "NaScGe2O6", "space_group": "C2/c", "property": "spin–orbit splittings at the band edges", "method": {"name": "r²SCAN with spin–orbit coupling", "program": "dft", "known_error": "In our tests on 11 semiconductors with no atom heavier than tellurium, r²SCAN's split-off energies were typically 5% under the measured ones (in Carrier and Wei, arXiv:cond-mat/0403409), while its gaps are usually too narrow, and its spin splittings have had only one test against measurement (Sakano et al., arXiv:1205.3005)."}, "notes": ["The bands, and so the gap, were made self-consistent with spin–orbit coupling, with no atom moved.", "The crystal has an inversion, which with time reversal keeps every level twofold, so no band's spins are split.", "Coordinates of k are in the reciprocal axes of the conventional cell.", "The remaining notes are on the crystal's structure and ground state.", "The gap in r²SCAN is typically 20 to 30% too narrow, by our tests."], "structure": {"cell": {"a": 10.213, "b": 9.132, "c": 5.583, "beta": 107.47}, "sites": [["Na", "4e", 0, 0.1977, 0.25], ["Sc", "4e", 0, 0.599, 0.25], ["Ge", "8f", 0.2107, 0.0917, 0.7586], ["O", "8f", 0.1104, 0.4185, 0.1379], ["O", "8f", 0.1397, 0.0088, 0.9773], ["O", "8f", 0.1408, 0.2635, 0.6882]], "relaxed_in": "r²SCAN", "starting_structure": "a measured one from the Crystallography Open Database"}, "values": {"r²SCAN_gap_without_the_coupling_eV": 4.5, "r²SCAN_gap_with_the_coupling_eV": 4.5, "valence_top_at": "zone-boundary point k = (1, 0, 0)", "conduction_bottom_at": "Γ", "valence_spin_splitting_meV": 0, "valence_spin_splitting_coefficient_α_eV_Å": 0, "conduction_spin_splitting_meV": 0, "conduction_spin_splitting_coefficient_α_eV_Å": 0}, "ground_state": {"method": "r²SCAN", "program": "dft", "energy_above_hull_meV_per_atom": 0, "magnetic_order": "none"}, "notes_on_the_results": {"notes": ["Without the coupling, neither edge is a threefold level that lies clear of the other bands, so no split-off energy is given."]}, "run_times": {"this_property": ["r²SCAN+SOC single point with band energies (20 atoms, 36 k-points, with a search for the band edges over many further k-points): 14 s on 16 vCPUs (AMD EPYC)."]}}